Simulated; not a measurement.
{"fragment": "HF", "formula": "HF", "face": "Mo₅Si₃(110)", "about": "Part of a network of reactions for the thermal atomic layer deposition of Mo5Si3 on itself. The slab was cut from the crystal at rev-vdW-DF2's lattice (a = 9.661, c = 4.905 Å), and is 6.8 Å thick, with its lowest 39% of atoms held and Si outermost. In rev-vdW-DF2 it had the lowest surface energy of 18 endings of 3 low-index faces that aren't polar, each in its smallest cell, at chemical potentials midway between those of the film's equilibria with its two neighbouring solids. In rev-vdW-DF2's tests of this slab with Cl, CO and an adatom, a finer k-mesh than the energies' moved an energy of adsorption by up to 0.01 eV (0.7%), a wider cell (where the site was the same) by 0.010 eV (0.5%), and more held layers by 0.11 eV (5.8%), where the percentages are of those energies' mean size.", "method": "Plane-wave PAW DFT. rev-vdW-DF2 made the structures and vibrations, from starts that learned potentials proposed, and r²SCAN+rVV10, optB88-vdW and RPBE are single points on those structures. optB88-vdW is close kin to rev-vdW-DF2, so their agreement shows little, and RPBE has no dispersion, so it binds large fragments too weakly. A star marks what is adsorbed. Each fragment is alone in its cell on a clean face, where a film that grows is crowded and rough. Energies are electronic, with no zero-point energy unless they say so. The slab is Mo30Si24, with its lowest 21 atoms held, in a cell of 1.01 nm² by 22.5 Å, with a dipole correction. Its k-mesh is 2×2 shifted for structures and 3×3 for energies, which are extrapolated from a Gaussian smearing of 0.2 eV. Each energy had a search for lower electronic states. rev-vdW-DF2's also tested for a magnet, and the other methods have spin only where it found one. Free molecules and solids were relaxed in rev-vdW-DF2 too, in cells and meshes of their own, and each method has one cutoff for them and the slab. Atoms count as bonded within 1.22 times the sum of their covalent radii plus 0.1 Å, and hollows of different stacking aren't told apart. Wavenumbers are with the slab held still, so by the reduced mass the stretch of a bond to one of its atoms is too low, by up to about half where that atom is much the lighter.", "search": "The learned potential PET-MAD relaxed 32 starts, which were made by docking it at random sites. It then tried 16 changes to the lowest. Another learned potential relaxed 48 more starts. DFT relaxed 5 of the proposed structures.", "known_errors": ["Against 9 binding energies of H, O and small molecules on Ru, Rh and Ir, derived from measurements, the mean absolute error was 0.33 eV (29% of the mean size) in rev-vdW-DF2, 0.49 (43%) in r²SCAN+rVV10, 0.33 (29%) in optB88-vdW and 0.29 (25%) in RPBE. In rev-vdW-DF2, all of them were too strong. RPBE's error is mostly that of NH₃ and two alkanes, which it binds too weakly or not at all. In rev-vdW-DF2, 7 differences between them of over 0.2 eV (0.61 on average) were 25% off, and 100% had the right sign. So rev-vdW-DF2 missed our pass mark (0.2 eV and 25%, with differences under 50% off and 85% right in sign). Trends between faces are barely tested. No measured case had a halogen, a precursor or a large ligand, or was on Mo or a compound.", "A random 75 early fragments were searched again, about three times as hard and from another seed. In rev-vdW-DF2 that found a state over 0.1 eV lower (3% of a mean formation energy) in 6 of them, by at most 0.8 eV. The larger ones among them had had about 50 to 65 starts on PET-MAD, where later ones have 112."], "adsorption_energy_eV": {"reaction": "HF(g) → HF*", "rev-vdW-DF2": -0.21, "r²SCAN+rVV10": -0.22, "optB88-vdW": -0.23, "RPBE": -0.06, "range": "0.17 eV, 94% of their mean size (0.02 eV without RPBE)", "signs": "agree"}, "desorption": {"about": "Whole, by detailed balance with an ideal gas, assuming that every collision sticks with no barrier, on 15 sites a nm². It may react sooner. The adsorbate's atoms vibrate harmonically on a rigid slab, with imaginary modes and those under 50 cm⁻¹ raised to that, which understates the entropy of what is loosely bound.", "°C": [200, 300, 400], "rev-vdW-DF2_zero_point_change_on_adsorbing_eV": 0.02, "free_energy_of_adsorption_at_10_Pa_eV": {"rev-vdW-DF2": [0.71, 0.89, 1.07], "r²SCAN+rVV10": [0.7, 0.88, 1.07], "optB88-vdW": [0.69, 0.87, 1.05], "RPBE": [0.86, 1.04, 1.22]}, "log10_rate_constant_per_s": {"rev-vdW-DF2": [11.8, 12.1, 12.2], "r²SCAN+rVV10": [11.7, 12.0, 12.2], "optB88-vdW": [11.6, 11.9, 12.1], "RPBE": [13.4, 13.4, 13.3], "range": [1.8, 1.5, 1.2], "range_without_RPBE": [0.2, 0.2, 0.1]}}, "in_rev-vdW-DF2": {"bonded": "no bond to the slab", "bonds_to_the_slab_Å": "none, and the nearest contact is 2.84 Å", "own_bonds_Å": {"F1–H2": 0.95}, "bader_charge_e": -0.1, "bader_charges_e": {"F1": -0.72, "H2": 0.62}, "work_function_eV": {"clean": 4.92, "with_it": 5.48}, "largest_move_of_a_slab_atom_Å": 0.01, "wavenumbers_cm-1": "27 32 84 285 359 3511", "structure_Å": "F1 0.00 0.00 2.34; H2 0.15 -0.11 1.41"}, "run_times": ["a search for a fragment's poses with the learned potential PET-MAD (56 atoms): 111 s on 16 vCPUs (AMD EPYC).", "relaxations with a learned potential, and not DFT (56 atoms): 6 s on one shared H100.", "rev-vdW-DF2 relaxation of a slab, 6 runs (54 to 56 atoms): 20 to 144 s each on 16 vCPUs (AMD EPYC, Intel Xeon).", "rev-vdW-DF2 single point on a slab, with a search for lower electronic states, 3 runs (54 to 56 atoms): 14 to 159 s each on 16 vCPUs (AMD EPYC, Intel Xeon).", "r²SCAN+rVV10 single point on a slab, with a search for lower electronic states, 2 runs (54 to 56 atoms): 62 to 105 s each on 16 vCPUs (AMD EPYC, Intel Xeon).", "optB88-vdW single point on a slab, with a search for lower electronic states, 2 runs (54 to 56 atoms): 19 to 89 s each on 16 vCPUs (AMD EPYC, Intel Xeon).", "RPBE single point on a slab, with a search for lower electronic states, 2 runs (54 to 56 atoms): 16 to 44 s each on 16 vCPUs (AMD EPYC).", "rev-vdW-DF2 force constants of an adsorbate by finite differences in the DFT code (56 atoms): 134 s on 16 vCPUs (AMD EPYC)."]}